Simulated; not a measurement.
{"formula": "PdPtSbO6", "space_group": "C2/c", "property": "Bader charges", "method": {"name": "r²SCAN, with Bader's analysis of the density", "program": "our DFT code", "known_error": "In our tests on over 100 crystals, our DFT code's and VASP's mean charges of an element differed by 0.01 e in the median, and by about 0.3 e at most, in perchlorates, where our DFT code's match a calculation with all the electrons."}, "notes": ["A Bader charge is not an oxidation state: in a salt it's usually smaller, and in an alloy it also counts how the atoms share the space.", "Our own script averages the atoms' charges, and gives any maximum of the density on a bond between two like atoms of a non-metal or metalloid to those atoms.", "The values leave out spin–orbit coupling.", "The remaining notes are on the crystal's structure and ground state.", "r²SCAN can choose the wrong magnetic order, or give one to a crystal that really has none."], "caution": "The crystal's structure or ground state is in some doubt; see the notes after the results.", "values": {"mean_charges_e": {"Pd": 1.38, "Pt": 1.68, "Sb": 3.01, "O": -1.01}, "mean_basin_volumes_Å3": {"Pd": 13.1, "Pt": 12.2, "Sb": 9.1, "O": 11.4}}, "structure": {"cell": {"a": 5.27, "b": 8.842, "c": 8.816, "beta": 92.99}, "sites": [["Pd", "4a", 0, 0, 0], ["Pt", "4e", 0, 0.329, 0.25], ["Sb", "4e", 0, 0.6632, 0.25], ["O", "8f", 0.1411, 0.4968, 0.1304], ["O", "8f", 0.1678, 0.1778, 0.6292], ["O", "8f", 0.1697, 0.1716, 0.1255]], "relaxed_in": "r²SCAN", "starting_structure": "a calculated one from the Alexandria database"}, "ground_state": {"method": "r²SCAN", "program": "our DFT code", "energy_above_hull_meV_per_atom": 62, "magnetic_order": "antiferromagnetic"}, "notes_on_the_results": {"notes": ["The remaining notes are on the crystal's structure and ground state.", "The crystal's relaxation began in space group P-31c with 18 atoms in the primitive cell, and didn't keep that symmetry.", "The ground state's band edges weren't searched for again with spin–orbit coupling, so its gap with that may be too wide.", "Without a U, the gap in r²SCAN of a compound with moments on an open d shell can be several times too narrow."]}, "run_times": {"this_property": ["Our DFT code, r²SCAN single point with Bader charges (36 atoms, 300 k-points, spin-polarised): 2.2 min on 16 vCPUs (AMD EPYC)."]}}